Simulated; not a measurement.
{"series": "The ions of CoFX, in the gas", "what_changes": "the ligand X", "about": "These values are gathered from the members' own records, and the series may have further members that aren't given here. A pair of members is compared in the methods that have both. The methods disagree on it if two put it in opposite orders, each by more than any stated margin, and it's otherwise too close to tell if one is within that margin. Signs are counted likewise. A percentage is null where the mean size is within the margin. Agreement between methods doesn't show that they're right.", "quantities": [{"quantity": "the vertical ionisation energy, in eV", "methods_and_checks": ["Single points in PySCF, in a triple-zeta basis with diffuse functions (quadruple zeta for CCSD(T)), on ωB97X-D3(BJ) structures, with a shared spin–orbit shift and, unless the value is vertical, zero-point energy. A member may never have been made. The check that follows covers only the members that are marked as within it. On 24 measured vertical ionisation energies of transition metals' compounds (d⁰ and d¹⁰ halides and oxides, metallocenes and two carbonyls), ωB97M-V is off by a mean of 0.22 eV (2.3%), which passes the limit of 5% that was set beforehand, as do its trends."], "members": [{"member": "Co(EtCp)F (X = EtCp, ethylcyclopentadienyl)", "note": "In ωB97M-V, Co(EtCp)F⁺ at the neutral's structure is a mixture of spins (⟨S²⟩ is 2.61, against 2.00 for a pure triplet), and no energy is corrected for that.", "ωB97M-V": 8.38, "PBE0-D3(BJ)": 8.3, "r²SCAN-D4": 8.07, "B2GP-PLYP-D3(BJ)": 8.5}, {"member": "CoHF (X = H)", "ωB97M-V": 11.22, "PBE0-D3(BJ)": 11.02, "r²SCAN-D4": 10.67, "B2GP-PLYP-D3(BJ)": 11.28, "CCSD(T)": 11.21}, {"member": "CoF2 (X = F)", "ωB97M-V": 11.48, "PBE0-D3(BJ)": 11.25, "r²SCAN-D4": 10.7, "B2GP-PLYP-D3(BJ)": 11.58, "CCSD(T)": 11.43}, {"member": "CoFCl (X = Cl)", "ωB97M-V": 11.09, "PBE0-D3(BJ)": 10.77, "r²SCAN-D4": 10.2, "B2GP-PLYP-D3(BJ)": 11.07, "CCSD(T)": 11.07}, {"member": "CoF(NH2) (X = NH2, amido)", "note": "In r²SCAN-D4, CoF(NH2) slid away from the electronic state that it started in.", "ωB97M-V": 9.42, "PBE0-D3(BJ)": 9.27, "r²SCAN-D4": 9.15, "B2GP-PLYP-D3(BJ)": 9.47, "CCSD(T)": 9.46}, {"member": "CoF(OH) (X = OH, hydroxo)", "note": "The lowest state of CoF(OH)⁺ at the neutral's structure differs from the neutral's by more than one electron's orbital, so a spectrum's first strong band may be another's. In B2GP-PLYP-D3(BJ), CoF(OH) slid away from the electronic state that it started in.", "ωB97M-V": 10.55, "PBE0-D3(BJ)": 10.23, "r²SCAN-D4": 9.9, "B2GP-PLYP-D3(BJ)": 10.8, "CCSD(T)": 10.5}, {"member": "CoF(iPr-amd) (X = iPr-amd, N,N'-diisopropylacetamidinato)", "note": "The lowest state of CoF(iPr-amd)⁺ at the neutral's structure differs from the neutral's by more than one electron's orbital, so a spectrum's first strong band may be another's.", "ωB97M-V": 7.75, "PBE0-D3(BJ)": 7.57, "r²SCAN-D4": 7.41, "B2GP-PLYP-D3(BJ)": 7.81}], "agreement": {"margin": 0.05, "all methods": {"on_each_member's_sign": {"agree": 7, "disagree": 0}, "on_each_pair's_order": {"agree": 20, "disagree": 0, "too_close_to_tell": 1}}, "PBE0-D3(BJ) against ωB97M-V": {"on_each_member's_sign": {"agree": 7, "disagree": 0}, "on_each_pair's_order": {"agree": 21, "disagree": 0}, "mean_difference": -0.211, "mean_absolute_difference_as_percent_of_the_mean_size": 2.1, "mean_absolute_difference_in_changes_between_members_as_percent_of_their_mean_size": 6.0}, "r²SCAN-D4 against ωB97M-V": {"on_each_member's_sign": {"agree": 7, "disagree": 0}, "on_each_pair's_order": {"agree": 20, "disagree": 0, "too_close_to_tell": 1}, "mean_difference": -0.541, "mean_absolute_difference_as_percent_of_the_mean_size": 5.4, "mean_absolute_difference_in_changes_between_members_as_percent_of_their_mean_size": 16.8}, "B2GP-PLYP-D3(BJ) against ωB97M-V": {"on_each_member's_sign": {"agree": 7, "disagree": 0}, "on_each_pair's_order": {"agree": 21, "disagree": 0}, "mean_difference": 0.0886, "mean_absolute_difference_as_percent_of_the_mean_size": 0.9, "mean_absolute_difference_in_changes_between_members_as_percent_of_their_mean_size": 5.3}, "CCSD(T) against ωB97M-V": {"on_each_member's_sign": {"agree": 5, "disagree": 0}, "on_each_pair's_order": {"agree": 10, "disagree": 0}, "mean_difference": -0.018, "mean_absolute_difference_as_percent_of_the_mean_size": 0.3, "mean_absolute_difference_in_changes_between_members_as_percent_of_their_mean_size": 4.6}}}, {"quantity": "the adiabatic ionisation energy, in eV", "methods_and_checks": ["Single points in PySCF, in a triple-zeta basis with diffuse functions (quadruple zeta for CCSD(T)), on ωB97X-D3(BJ) structures, with a shared spin–orbit shift and, unless the value is vertical, zero-point energy. A member may never have been made. Each ion has the lowest form that any start reached. Other isomers weren't searched for, and may lie lower. The check that follows covers only the members that are marked as within it. On 23 measured adiabatic ionisation energies of transition metals' compounds (small oxides, carbonyls, Cp compounds and three monofluorides), ωB97M-V is off by a mean of 0.22 eV (2.9%), which passes the limit of 5% that was set beforehand, as do its trends."], "members": [{"member": "Co(EtCp)F (X = EtCp, ethylcyclopentadienyl)", "note": "The methods disagree on the spin of Co(EtCp)F⁺: the singlet is lower in r²SCAN-D4, by up to 0.29 eV. The relaxed Co(EtCp)F⁺ is taken as the triplet in every method. In ωB97M-V, Co(EtCp)F⁺ is a mixture of spins (⟨S²⟩ is 2.53, against 2.00 for a pure triplet), and no energy is corrected for that.", "ωB97M-V": 8.12, "PBE0-D3(BJ)": 8.03, "r²SCAN-D4": 7.79, "B2GP-PLYP-D3(BJ)": 8.26}, {"member": "CoHF (X = H)", "note": "In ωB97M-V, CoHF⁺ is a mixture of spins (⟨S²⟩ is 2.19, against 2.00 for a pure triplet), and no energy is corrected for that.", "ωB97M-V": 10.51, "PBE0-D3(BJ)": 10.45, "r²SCAN-D4": 10.15, "B2GP-PLYP-D3(BJ)": 10.72, "CCSD(T)": 10.41}, {"member": "CoF2 (X = F)", "ωB97M-V": 11.25, "PBE0-D3(BJ)": 11.02, "r²SCAN-D4": 10.52, "B2GP-PLYP-D3(BJ)": 11.34, "CCSD(T)": 11.16}, {"member": "CoFCl (X = Cl)", "ωB97M-V": 10.9, "PBE0-D3(BJ)": 10.59, "r²SCAN-D4": 10.06, "B2GP-PLYP-D3(BJ)": 10.88, "CCSD(T)": 10.74}, {"member": "CoF(NH2) (X = NH2, amido)", "note": "The methods disagree on the spin of CoF(NH2)⁺: the triplet is lower in B2GP-PLYP-D3(BJ), by up to 0.04 eV. The relaxed CoF(NH2)⁺ is taken as the quintet in every method. In r²SCAN-D4, CoF(NH2) slid away from the electronic state that it started in.", "ωB97M-V": 9.27, "PBE0-D3(BJ)": 9.14, "r²SCAN-D4": 9.06, "B2GP-PLYP-D3(BJ)": 9.3, "CCSD(T)": 9.32}, {"member": "CoF(OH) (X = OH, hydroxo)", "note": "In B2GP-PLYP-D3(BJ), CoF(OH) slid away from the electronic state that it started in.", "ωB97M-V": 10.24, "PBE0-D3(BJ)": 9.92, "r²SCAN-D4": 9.61, "B2GP-PLYP-D3(BJ)": 10.16, "CCSD(T)": 10.04}, {"member": "CoF(iPr-amd) (X = iPr-amd, N,N'-diisopropylacetamidinato)", "note": "The triplet of CoF(iPr-amd)⁺ lies too close to its quintet to be sure of its spin.", "ωB97M-V": 7.62, "PBE0-D3(BJ)": 7.42, "r²SCAN-D4": 7.33, "B2GP-PLYP-D3(BJ)": 7.66}], "agreement": {"margin": 0.05, "all methods": {"on_each_member's_sign": {"agree": 7, "disagree": 0}, "on_each_pair's_order": {"agree": 20, "disagree": 1}}, "PBE0-D3(BJ) against ωB97M-V": {"on_each_member's_sign": {"agree": 7, "disagree": 0}, "on_each_pair's_order": {"agree": 21, "disagree": 0}, "mean_difference": -0.191, "mean_absolute_difference_as_percent_of_the_mean_size": 2.0, "mean_absolute_difference_in_changes_between_members_as_percent_of_their_mean_size": 7.5}, "r²SCAN-D4 against ωB97M-V": {"on_each_member's_sign": {"agree": 7, "disagree": 0}, "on_each_pair's_order": {"agree": 20, "disagree": 1}, "mean_difference": -0.484, "mean_absolute_difference_as_percent_of_the_mean_size": 5.0, "mean_absolute_difference_in_changes_between_members_as_percent_of_their_mean_size": 17.4}, "B2GP-PLYP-D3(BJ) against ωB97M-V": {"on_each_member's_sign": {"agree": 7, "disagree": 0}, "on_each_pair's_order": {"agree": 21, "disagree": 0}, "mean_difference": 0.0586, "mean_absolute_difference_as_percent_of_the_mean_size": 0.9, "mean_absolute_difference_in_changes_between_members_as_percent_of_their_mean_size": 7.1}, "CCSD(T) against ωB97M-V": {"on_each_member's_sign": {"agree": 5, "disagree": 0}, "on_each_pair's_order": {"agree": 10, "disagree": 0}, "mean_difference": -0.1, "mean_absolute_difference_as_percent_of_the_mean_size": 1.2, "mean_absolute_difference_in_changes_between_members_as_percent_of_their_mean_size": 12.3}}}, {"quantity": "the adiabatic electron affinity, in eV", "methods_and_checks": ["Single points in PySCF, in a triple-zeta basis with diffuse functions (quadruple zeta for CCSD(T)), on ωB97X-D3(BJ) structures, with a shared spin–orbit shift and, unless the value is vertical, zero-point energy. A member may never have been made. Each ion has the lowest form that any start reached. Other isomers weren't searched for, and may lie lower. The check that follows covers only the members that are marked as within it. On 36 measured adiabatic electron affinities of transition metals' compounds (mostly oxides and carbonyls, with only two halides), ωB97M-V is off by a mean of 0.20 eV (9.8%), which passes the limit of 12% that was set beforehand, as do its trends."], "members": [{"member": "Co(EtCp)F (X = EtCp, ethylcyclopentadienyl)", "ωB97M-V": 1.19, "PBE0-D3(BJ)": 1.14, "r²SCAN-D4": 1.31, "B2GP-PLYP-D3(BJ)": 1.63}, {"member": "CoHF (X = H)", "note": "In the reference determinant of B2GP-PLYP-D3(BJ), CoHF⁻ is a mixture of spins (⟨S²⟩ is 2.42, against 2.00 for a pure triplet), which makes B2GP-PLYP-D3(BJ) less sure.", "ωB97M-V": 1.65, "PBE0-D3(BJ)": 1.54, "r²SCAN-D4": 1.84, "B2GP-PLYP-D3(BJ)": 1.43, "CCSD(T)": 1.58}, {"member": "CoF2 (X = F)", "note": "In the reference determinant of CCSD(T), CoF2⁻ is a mixture of spins (⟨S²⟩ is 2.35, against 2.00 for a pure triplet), which makes CCSD(T) and B2GP-PLYP-D3(BJ) less sure.", "ωB97M-V": 1.95, "PBE0-D3(BJ)": 1.83, "r²SCAN-D4": 2.1, "B2GP-PLYP-D3(BJ)": 1.67, "CCSD(T)": 1.89}, {"member": "CoFCl (X = Cl)", "note": "In the reference determinant of CCSD(T), CoFCl⁻ is a mixture of spins (⟨S²⟩ is 2.19, against 2.00 for a pure triplet), which makes CCSD(T) and B2GP-PLYP-D3(BJ) less sure.", "ωB97M-V": 2.31, "PBE0-D3(BJ)": 2.17, "r²SCAN-D4": 2.42, "B2GP-PLYP-D3(BJ)": 2.12, "CCSD(T)": 2.26}, {"member": "CoF(NH2) (X = NH2, amido)", "note": "In r²SCAN-D4, CoF(NH2) slid away from the electronic state that it started in. In the reference determinant of CCSD(T), CoF(NH2)⁻ is a mixture of spins (⟨S²⟩ is 2.32, against 2.00 for a pure triplet), which makes CCSD(T) and B2GP-PLYP-D3(BJ) less sure.", "ωB97M-V": 1.47, "PBE0-D3(BJ)": 1.33, "r²SCAN-D4": 1.43, "B2GP-PLYP-D3(BJ)": 1.19, "CCSD(T)": 1.45}, {"member": "CoF(OH) (X = OH, hydroxo)", "note": "In B2GP-PLYP-D3(BJ), CoF(OH) slid away from the electronic state that it started in. In the reference determinant of CCSD(T), CoF(OH)⁻ is a mixture of spins (⟨S²⟩ is 2.36, against 2.00 for a pure triplet), which makes CCSD(T) and B2GP-PLYP-D3(BJ) less sure.", "ωB97M-V": 1.61, "PBE0-D3(BJ)": 1.58, "r²SCAN-D4": 1.7, "B2GP-PLYP-D3(BJ)": 1.42, "CCSD(T)": 1.67}, {"member": "CoF(iPr-amd) (X = iPr-amd, N,N'-diisopropylacetamidinato)", "note": "In the reference determinant of B2GP-PLYP-D3(BJ), CoF(iPr-amd)⁻ is a mixture of spins (⟨S²⟩ is 2.53, against 2.00 for a pure triplet), which makes B2GP-PLYP-D3(BJ) less sure.", "ωB97M-V": 0.74, "PBE0-D3(BJ)": 0.67, "r²SCAN-D4": 0.88, "B2GP-PLYP-D3(BJ)": 0.51}], "agreement": {"margin": 0.05, "all methods": {"on_each_member's_sign": {"agree": 7, "disagree": 0}, "on_each_pair's_order": {"agree": 16, "disagree": 4, "too_close_to_tell": 1}}, "PBE0-D3(BJ) against ωB97M-V": {"on_each_member's_sign": {"agree": 7, "disagree": 0}, "on_each_pair's_order": {"agree": 20, "disagree": 0, "too_close_to_tell": 1}, "mean_difference": -0.0943, "mean_absolute_difference_as_percent_of_the_mean_size": 6.0, "mean_absolute_difference_in_changes_between_members_as_percent_of_their_mean_size": 8.7}, "r²SCAN-D4 against ωB97M-V": {"on_each_member's_sign": {"agree": 7, "disagree": 0}, "on_each_pair's_order": {"agree": 20, "disagree": 0, "too_close_to_tell": 1}, "mean_difference": 0.109, "mean_absolute_difference_as_percent_of_the_mean_size": 7.7, "mean_absolute_difference_in_changes_between_members_as_percent_of_their_mean_size": 13.1}, "B2GP-PLYP-D3(BJ) against ωB97M-V": {"on_each_member's_sign": {"agree": 7, "disagree": 0}, "on_each_pair's_order": {"agree": 16, "disagree": 3, "too_close_to_tell": 2}, "mean_difference": -0.136, "mean_absolute_difference_as_percent_of_the_mean_size": 16.8, "mean_absolute_difference_in_changes_between_members_as_percent_of_their_mean_size": 37.1}, "CCSD(T) against ωB97M-V": {"on_each_member's_sign": {"agree": 5, "disagree": 0}, "on_each_pair's_order": {"agree": 9, "disagree": 0, "too_close_to_tell": 1}, "mean_difference": -0.028, "mean_absolute_difference_as_percent_of_the_mean_size": 2.9, "mean_absolute_difference_in_changes_between_members_as_percent_of_their_mean_size": 14.9}}}, {"quantity": "the peak of the total cross section for ionisation by electrons, in Å²", "methods_and_checks": ["The binary-encounter-Bethe (BEB) model, on PySCF's Hartree–Fock orbitals with its threshold moved to DFT's ionisation energy, or on G₀W₀'s levels from ωB97X-D3(BJ). Both have core potentials beyond Ne. On 1 measured peak cross section of a transition metal's compound, BEB on Hartree–Fock's levels is off by 0.30 Å² (2.0%), but that is too few to judge."], "members": [{"member": "Co(EtCp)F (X = EtCp, ethylcyclopentadienyl)", "BEB on Hartree–Fock's levels": 18.4, "BEB on G₀W₀'s levels": 21.2}, {"member": "CoHF (X = H)", "BEB on Hartree–Fock's levels": 4.64, "BEB on G₀W₀'s levels": 5.21}, {"member": "CoF2 (X = F)", "BEB on Hartree–Fock's levels": 4.99, "BEB on G₀W₀'s levels": 5.96}, {"member": "CoFCl (X = Cl)", "BEB on Hartree–Fock's levels": 7.11, "BEB on G₀W₀'s levels": 7.49}, {"member": "CoF(NH2) (X = NH2, amido)", "note": "In r²SCAN-D4, CoF(NH2) slid away from the electronic state that it started in.", "BEB on Hartree–Fock's levels": 6.48, "BEB on G₀W₀'s levels": 7.67}, {"member": "CoF(OH) (X = OH, hydroxo)", "note": "In B2GP-PLYP-D3(BJ), CoF(OH) slid away from the electronic state that it started in.", "BEB on Hartree–Fock's levels": 5.69, "BEB on G₀W₀'s levels": 6.78}, {"member": "CoF(iPr-amd) (X = iPr-amd, N,N'-diisopropylacetamidinato)", "BEB on Hartree–Fock's levels": 26.5, "BEB on G₀W₀'s levels": 30.4}], "agreement": {"BEB on G₀W₀'s levels against BEB on Hartree–Fock's levels": {"on_each_member's_sign": {"agree": 7, "disagree": 0}, "on_each_pair's_order": {"agree": 20, "disagree": 1}, "mean_difference": 1.56, "mean_absolute_difference_as_percent_of_the_mean_size": 14.8, "mean_absolute_difference_in_changes_between_members_as_percent_of_their_mean_size": 16.2}}}, {"quantity": "the mean static electronic polarisability, in Å³", "methods_and_checks": ["ωB97M-V without its VV10 term, in PySCF, with all electrons in x2c-TZVPPall and diffuse functions. The polarisability is the electronic part alone, from the dipole in small static fields. The check that follows covers only the members that are marked as within it. On 16 measured polarisabilities (of hydrides, halides, three metallocenes and OsO4), ωB97M-V is off by a mean of 0.31 Å³ (3.6%), which passes the limit of 6% that was set beforehand, as do its trends."], "members": [{"member": "Co(EtCp)F (X = EtCp, ethylcyclopentadienyl)", "ωB97M-V": 14.8}, {"member": "CoHF (X = H)", "ωB97M-V": 4.11}, {"member": "CoF2 (X = F)", "ωB97M-V": 3.31}, {"member": "CoFCl (X = Cl)", "ωB97M-V": 5.59}, {"member": "CoF(NH2) (X = NH2, amido)", "note": "In r²SCAN-D4, CoF(NH2) slid away from the electronic state that it started in.", "ωB97M-V": 5.84}, {"member": "CoF(OH) (X = OH, hydroxo)", "note": "In B2GP-PLYP-D3(BJ), CoF(OH) slid away from the electronic state that it started in.", "ωB97M-V": 4.56}, {"member": "CoF(iPr-amd) (X = iPr-amd, N,N'-diisopropylacetamidinato)", "ωB97M-V": 20.9}]}]}